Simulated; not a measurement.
{"material": "amorphous B₀.₉Al₀.₁O₁.₅ on 4H-SiC", "family": "amorphous insulators on GaN and silicon carbide", "design": {"channel": "4H-SiC", "host": "B", "guest": "Al", "share": 0.1, "nitrogen": 0}, "what": "one periodic stack of amorphous B₀.₉Al₀.₁O₁.₅ and 4H-SiC(0001), with two interfaces", "formula": "Al5B45C120H24O87Si120", "method": "Quenched from the melt with the learned potential PET-MAD, and partly relaxed in r²SCAN with the channel's inner planes held. The barriers use this stack's line-up, HSE06 edges for the channel, and dielectric-dependent PBE0 edges for the vibrating glass. The channel is two mirrored halves, whose backs are capped with hydrogen and face each other across a gap.", "check_against_measurements": {"summary": "Barriers for holes were compared with 18 photoemission values from three groups, mostly of simple oxides on GaN. A change of insulator within one group's values was 0.63 eV off, against 1.03 eV for predicting no change, but among the metal oxides alone it was hardly better than predicting no change. Barriers for electrons failed the same check (1.6 eV off, no better than no change), and oxynitrides, the interface's own dipole and the other properties are unchecked.", "properties": {"barrier for holes": {"bar": "missed, with an error in a change of 0.63 eV, where 0.5 was allowed and predicting no change gives 1.03", "least_change_taken_as_resolved": "0.65 eV"}}, "failed": {"barrier for electrons": "an error in a change of 1.63 eV, against a bar of 0.50 and 1.60 for predicting no change"}}, "known_limit": "Against 12 measured cases on GaN and SiC, ten of this method's conduction edges were within about 0.8 eV, as often high as low. MgO's was about 3 eV too low, and that of an oxide of Al and Ti 1.5 eV too high. So a change in the barrier for electrons between insulators was no better than predicting none.", "caveats": ["By our own rule, a cell is partly crystallised if its cations' strongest Bragg peak is over half a perfect crystal's. Glassy ones have 0.15 to 0.4 of it, and some lie between.", "The hybrid's gaps of these glasses can miss those of real films by about 2 eV either way. Silica's is 9.9 eV against a measured 8.9 (Afanas'ev and Stesmans, 2000), and MgO's barriers on GaN are 2.3 eV for holes and 0.1 for electrons, against a measured 1.2 and 2.8 (Supardan and colleagues, 2019)."], "quench_ps": 13.8, "partly_crystallised": false, "strongest_bragg_peak_of_the_cations": 0.198, "barriers_ev": {"electrons": 3.061, "holes": 3.834}, "r2scan_gap_at_one_k_point_ev": 2.381, "largest_force_left_ev_angstrom": 0.048, "structure_from_learned_potential": {"lattice_angstrom": [[9.228, 5.328, 0.0], [-9.228, 5.328, 0.0], [0.0, 0.0, 50.697]], "sites_fractional": [["Si", 0.0023, 0.5072, 0.5402], ["Si", 0.163, 0.8291, 0.5406], ["Si", 0.0031, 0.0053, 0.5408], ["Si", 0.1624, 0.3253, 0.542], ["Si", 0.3318, 0.6634, 0.5401], ["Si", 0.3378, 0.1743, 0.5397], ["Si", 0.4992, 0.4963, 0.5409], ["Si", 0.6624, 0.8394, 0.5423], ["Si", 0.4947, 0.0038, 0.5406], ["Si", 0.6709, 0.3334, 0.5404], ["Si", 0.8296, 0.6697, 0.5415], ["Si", 0.8309, 0.1721, 0.5398], ["C", 0.1683, 0.6679, 0.527], ["C", 0.3277, 0.0004, 0.5287], ["C", 0.1679, 0.1674, 0.5273], ["C", 0.3305, 0.4948, 0.529], ["C", 0.4967, 0.8354, 0.5288], ["C", 0.5061, 0.3358, 0.5273], ["C", 0.6629, 0.6704, 0.5296], ["C", 0.8327, 0.0029, 0.5293], ["C", 0.6634, 0.1658, 0.5272], ["C", 0.8333, 0.504, 0.5286], ["C", 0.9976, 0.8343, 0.5291], ["C", 0.0011, 0.3371, 0.5289], ["Si", 0.1671, 0.6668, 0.4905], ["Si", 0.332, 0.9999, 0.4911], ["Si", 0.1669, 0.1669, 0.4907], ["Si", 0.3323, 0.4982, 0.4914], ["Si", 0.4996, 0.8339, 0.4912], ["Si", 0.5014, 0.3338, 0.4906], ["Si", 0.6658, 0.6675, 0.4916], ["Si", 0.833, 0.0003, 0.4914], ["Si", 0.6657, 0.1663, 0.4906], ["Si", 0.8331, 0.5008, 0.4911], ["Si", 0.9996, 0.8335, 0.4913], ["Si", 0.0008, 0.3343, 0.4912], ["C", 0.1667, 0.5, 0.4786], ["C", 0.3333, 0.8333, 0.4786], ["C", 0.1667, 1.0, 0.4786], ["C", 0.3333, 0.3333, 0.4786], ["C", 0.5, 0.6667, 0.4786], ["C", 0.5, 0.1667, 0.4786], ["C", 0.6667, 0.5, 0.4786], ["C", 0.8333, 0.8333, 0.4786], ["C", 0.6667, 1.0, 0.4786], ["C", 0.8333, 0.3333, 0.4786], ["C", 0.0, 0.6667, 0.4786], ["C", 0.0, 0.1667, 0.4786], ["Si", 0.1667, 0.5, 0.4412], ["Si", 0.3333, 0.8333, 0.4412], ["Si", 0.1667, 1.0, 0.4412], ["Si", 0.3333, 0.3333, 0.4412], ["Si", 0.5, 0.6667, 0.4412], ["Si", 0.5, 0.1667, 0.4412], ["Si", 0.6667, 0.5, 0.4412], ["Si", 0.8333, 0.8333, 0.4412], ["Si", 0.6667, 1.0, 0.4412], ["Si", 0.8333, 0.3333, 0.4412], ["Si", 0.0, 0.6667, 0.4412], ["Si", 0.0, 0.1667, 0.4412], ["C", 0.1667, 0.6667, 0.4288], ["C", 0.3333, 0.0, 0.4288], ["C", 0.1667, 0.1667, 0.4288], ["C", 0.3333, 0.5, 0.4288], ["C", 0.5, 0.8333, 0.4288], ["C", 0.5, 0.3333, 0.4288], ["C", 0.6667, 0.6667, 0.4288], ["C", 0.8333, 0.0, 0.4288], ["C", 0.6667, 0.1667, 0.4288], ["C", 0.8333, 0.5, 0.4288], ["C", 0.0, 0.8333, 0.4288], ["C", 0.0, 0.3333, 0.4288], ["Si", 0.1667, 0.6667, 0.3915], ["Si", 0.3333, 0.0, 0.3915], ["Si", 0.1667, 0.1667, 0.3915], ["Si", 0.3333, 0.5, 0.3915], ["Si", 0.5, 0.8333, 0.3915], ["Si", 0.5, 0.3333, 0.3915], ["Si", 0.6667, 0.6667, 0.3915], ["Si", 0.8333, 0.0, 0.3915], ["Si", 0.6667, 0.1667, 0.3915], ["Si", 0.8333, 0.5, 0.3915], ["Si", 0.0, 0.8333, 0.3915], ["Si", 0.0, 0.3333, 0.3915], ["C", 1.0, 0.5, 0.3792], ["C", 0.1667, 0.8333, 0.3792], ["C", 0.0, 0.0, 0.3792], ["C", 0.1667, 0.3333, 0.3792], ["C", 0.3333, 0.6667, 0.3792], ["C", 0.3333, 0.1667, 0.3792], ["C", 0.5, 0.5, 0.3792], ["C", 0.6667, 0.8333, 0.3792], ["C", 0.5, 1.0, 0.3792], ["C", 0.6667, 0.3333, 0.3792], ["C", 0.8333, 0.6667, 0.3792], ["C", 0.8333, 0.1667, 0.3792], ["Si", 1.0, 0.5, 0.3419], ["Si", 0.1667, 0.8333, 0.3419], ["Si", 0.0, 0.0, 0.3419], ["Si", 0.1667, 0.3333, 0.3419], ["Si", 0.3333, 0.6667, 0.3419], ["Si", 0.3333, 0.1667, 0.3419], ["Si", 0.5, 0.5, 0.3419], ["Si", 0.6667, 0.8333, 0.3419], ["Si", 0.5, 1.0, 0.3419], ["Si", 0.6667, 0.3333, 0.3419], ["Si", 0.8333, 0.6667, 0.3419], ["Si", 0.8333, 0.1667, 0.3419], ["C", 0.1667, 0.6667, 0.3294], ["C", 0.3333, 0.0, 0.3294], ["C", 0.1667, 0.1667, 0.3294], ["C", 0.3333, 0.5, 0.3294], ["C", 0.5, 0.8333, 0.3294], ["C", 0.5, 0.3333, 0.3294], ["C", 0.6667, 0.6667, 0.3294], ["C", 0.8333, 0.0, 0.3294], ["C", 0.6667, 0.1667, 0.3294], ["C", 0.8333, 0.5, 0.3294], ["C", 0.0, 0.8333, 0.3294], ["C", 0.0, 0.3333, 0.3294], ["H", 0.1667, 0.6667, 0.3083], ["H", 0.3333, 0.0, 0.3083], ["H", 0.1667, 0.1667, 0.3083], ["H", 0.3333, 0.5, 0.3083], ["H", 0.5, 0.8333, 0.3083], ["H", 0.5, 0.3333, 0.3083], ["H", 0.6667, 0.6667, 0.3083], ["H", 0.8333, 0.0, 0.3083], ["H", 0.6667, 0.1667, 0.3083], ["H", 0.8333, 0.5, 0.3083], ["H", 0.0, 0.8333, 0.3083], ["H", 0.0, 0.3333, 0.3083], ["Si", 0.9941, 0.4974, 0.0007], ["Si", 0.1626, 0.8338, 0.0006], ["Si", 0.0058, 0.0008, 0.0008], ["Si", 0.1702, 0.3399, 0.999], ["Si", 0.3325, 0.6677, 0.0016], ["Si", 0.3358, 0.1668, 0.0012], ["Si", 0.4999, 0.4978, 0.9998], ["Si", 0.6695, 0.8298, 0.0006], ["Si", 0.4996, 0.9965, 0.9991], ["Si", 0.6706, 0.339, 0.0], ["Si", 0.831, 0.6729, 0.0007], ["Si", 0.8345, 0.1645, 0.9986], ["C", 0.1626, 0.6658, 0.0122], ["C", 0.3339, 0.9978, 0.0124], ["C", 0.1693, 0.1712, 0.012], ["C", 0.3352, 0.5014, 0.0125], ["C", 0.5036, 0.8341, 0.0123], ["C", 0.5027, 0.3331, 0.0126], ["C", 0.6639, 0.6641, 0.0134], ["C", 0.8363, 0.0002, 0.0117], ["C", 0.6679, 0.1682, 0.0106], ["C", 0.8324, 0.5046, 0.0127], ["C", 0.9989, 0.8337, 0.0137], ["C", 0.9996, 0.3325, 0.0117], ["Si", 0.1655, 0.6665, 0.0497], ["Si", 0.3337, 0.9995, 0.0497], ["Si", 0.1671, 0.1678, 0.0496], ["Si", 0.3337, 0.5, 0.0497], ["Si", 0.5009, 0.8336, 0.0497], ["Si", 0.5009, 0.3335, 0.0498], ["Si", 0.6659, 0.666, 0.0501], ["Si", 0.8341, 0.0003, 0.0494], ["Si", 0.6668, 0.167, 0.049], ["Si", 0.8329, 0.501, 0.0499], ["Si", 0.9996, 0.8332, 0.0503], ["Si", 1.0, 0.3328, 0.0493], ["C", 0.1667, 0.5, 0.062], ["C", 0.3333, 0.8333, 0.062], ["C", 0.1667, 1.0, 0.062], ["C", 0.3333, 0.3333, 0.062], ["C", 0.5, 0.6667, 0.062], ["C", 0.5, 0.1667, 0.062], ["C", 0.6667, 0.5, 0.062], ["C", 0.8333, 0.8333, 0.062], ["C", 0.6667, 1.0, 0.062], ["C", 0.8333, 0.3333, 0.062], ["C", 0.0, 0.6667, 0.062], ["C", 0.0, 0.1667, 0.062], ["Si", 0.1667, 0.5, 0.0993], ["Si", 0.3333, 0.8333, 0.0993], ["Si", 0.1667, 1.0, 0.0993], ["Si", 0.3333, 0.3333, 0.0993], ["Si", 0.5, 0.6667, 0.0993], ["Si", 0.5, 0.1667, 0.0993], ["Si", 0.6667, 0.5, 0.0993], ["Si", 0.8333, 0.8333, 0.0993], ["Si", 0.6667, 1.0, 0.0993], ["Si", 0.8333, 0.3333, 0.0993], ["Si", 0.0, 0.6667, 0.0993], ["Si", 0.0, 0.1667, 0.0993], ["C", 0.1667, 0.6667, 0.1118], ["C", 0.3333, 0.0, 0.1118], ["C", 0.1667, 0.1667, 0.1118], ["C", 0.3333, 0.5, 0.1118], ["C", 0.5, 0.8333, 0.1118], ["C", 0.5, 0.3333, 0.1118], ["C", 0.6667, 0.6667, 0.1118], ["C", 0.8333, 0.0, 0.1118], ["C", 0.6667, 0.1667, 0.1118], ["C", 0.8333, 0.5, 0.1118], ["C", 0.0, 0.8333, 0.1118], ["C", 0.0, 0.3333, 0.1118], ["Si", 0.1667, 0.6667, 0.149], ["Si", 0.3333, 0.0, 0.149], ["Si", 0.1667, 0.1667, 0.149], ["Si", 0.3333, 0.5, 0.149], ["Si", 0.5, 0.8333, 0.149], ["Si", 0.5, 0.3333, 0.149], ["Si", 0.6667, 0.6667, 0.149], ["Si", 0.8333, 0.0, 0.149], ["Si", 0.6667, 0.1667, 0.149], ["Si", 0.8333, 0.5, 0.149], ["Si", 0.0, 0.8333, 0.149], ["Si", 0.0, 0.3333, 0.149], ["C", 1.0, 0.5, 0.1613], ["C", 0.1667, 0.8333, 0.1613], ["C", 0.0, 0.0, 0.1613], ["C", 0.1667, 0.3333, 0.1613], ["C", 0.3333, 0.6667, 0.1613], ["C", 0.3333, 0.1667, 0.1613], ["C", 0.5, 0.5, 0.1613], ["C", 0.6667, 0.8333, 0.1613], ["C", 0.5, 1.0, 0.1613], ["C", 0.6667, 0.3333, 0.1613], ["C", 0.8333, 0.6667, 0.1613], ["C", 0.8333, 0.1667, 0.1613], ["Si", 1.0, 0.5, 0.1987], ["Si", 0.1667, 0.8333, 0.1987], ["Si", 0.0, 0.0, 0.1987], ["Si", 0.1667, 0.3333, 0.1987], ["Si", 0.3333, 0.6667, 0.1987], ["Si", 0.3333, 0.1667, 0.1987], ["Si", 0.5, 0.5, 0.1987], ["Si", 0.6667, 0.8333, 0.1987], ["Si", 0.5, 1.0, 0.1987], ["Si", 0.6667, 0.3333, 0.1987], ["Si", 0.8333, 0.6667, 0.1987], ["Si", 0.8333, 0.1667, 0.1987], ["C", 0.1667, 0.6667, 0.2111], ["C", 0.3333, 0.0, 0.2111], ["C", 0.1667, 0.1667, 0.2111], ["C", 0.3333, 0.5, 0.2111], ["C", 0.5, 0.8333, 0.2111], ["C", 0.5, 0.3333, 0.2111], ["C", 0.6667, 0.6667, 0.2111], ["C", 0.8333, 0.0, 0.2111], ["C", 0.6667, 0.1667, 0.2111], ["C", 0.8333, 0.5, 0.2111], ["C", 0.0, 0.8333, 0.2111], ["C", 0.0, 0.3333, 0.2111], ["H", 0.1667, 0.6667, 0.2322], ["H", 0.3333, 0.0, 0.2322], ["H", 0.1667, 0.1667, 0.2322], ["H", 0.3333, 0.5, 0.2322], ["H", 0.5, 0.8333, 0.2322], ["H", 0.5, 0.3333, 0.2322], ["H", 0.6667, 0.6667, 0.2322], ["H", 0.8333, 0.0, 0.2322], ["H", 0.6667, 0.1667, 0.2322], ["H", 0.8333, 0.5, 0.2322], ["H", 0.0, 0.8333, 0.2322], ["H", 0.0, 0.3333, 0.2322], ["O", 0.1958, 0.0238, 0.9349], ["O", 0.1578, 0.1425, 0.6105], ["O", 0.9595, 0.4774, 0.9689], ["O", 0.8362, 0.1583, 0.9666], ["B", 0.6648, 0.6947, 0.717], ["B", 0.2112, 0.4043, 0.9412], ["B", 0.9865, 0.021, 0.8739], ["B", 0.6367, 0.9235, 0.5959], ["O", 0.3326, 0.3483, 0.7438], ["O", 0.7265, 0.6791, 0.7393], ["O", 0.7488, 0.2371, 0.6122], ["B", 0.3779, 0.2712, 0.6752], ["B", 0.8543, 0.5598, 0.6746], ["O", 0.973, 0.333, 0.6793], ["O", 0.297, 0.6563, 0.7343], ["O", 0.0145, 0.5352, 0.5722], ["B", 0.9724, 0.7248, 0.6383], ["B", 0.6042, 0.5097, 0.6853], ["O", 0.4113, 0.9017, 0.7448], ["O", 0.8563, 0.4779, 0.9285], ["O", 0.1495, 0.8509, 0.9686], ["O", 0.74, 0.361, 0.7596], ["O", 0.9617, 0.6259, 0.6564], ["O", 0.8233, 0.6939, 0.9682], ["O", 0.4517, 0.802, 0.9333], ["B", 0.6156, 0.2543, 0.7493], ["O", 0.6524, 0.8556, 0.5744], ["O", 0.4254, 0.2456, 0.9272], ["O", 0.9999, 0.5135, 0.763], ["O", 0.1858, 0.6561, 0.6058], ["Al", 0.5507, 0.3993, 0.944], ["O", 0.0025, 0.0182, 0.847], ["O", 0.5565, 0.6874, 0.647], ["O", 0.0076, 0.8618, 0.6456], ["O", 0.8163, 0.021, 0.7487], ["O", 0.5602, 0.562, 0.7053], ["B", 0.8638, 0.7558, 0.7498], ["O", 0.1481, 0.2878, 0.574], ["O", 0.498, 0.4719, 0.5727], ["B", 0.7531, 0.2546, 0.5852], ["O", 0.1549, 0.7983, 0.5726], ["O", 0.5167, 0.381, 0.6734], ["B", 0.4408, 0.3402, 0.5858], ["O", 0.2998, 0.5435, 0.9326], ["O", 0.2936, 0.2583, 0.6987], ["O", 0.7876, 0.8664, 0.6531], ["O", 0.6143, 0.1327, 0.7366], ["B", 0.8022, 0.1115, 0.9405], ["O", 0.6882, 0.8206, 0.9685], ["O", 0.9043, 0.8923, 0.8865], ["O", 0.8968, 0.6902, 0.9063], ["O", 0.3369, 0.6853, 0.6549], ["O", 0.6917, 0.3264, 0.5729], ["B", 0.2126, 0.547, 0.7173], ["O", 0.9427, 0.6844, 0.6123], ["O", 0.1773, 0.3585, 0.9671], ["O", 0.1662, 0.9484, 0.7002], ["B", 0.026, 0.6521, 0.7601], ["O", 0.5284, 0.9043, 0.6729], ["O", 0.9997, 0.0448, 0.6718], ["O", 0.7842, 0.1006, 0.6941], ["O", 0.8096, 0.1434, 0.6498], ["O", 0.0281, 0.992, 0.9687], ["B", 0.387, 0.8141, 0.6685], ["O", 0.1659, 0.7625, 0.7556], ["B", 0.7735, 0.7767, 0.9549], ["O", 0.453, 0.3279, 0.6115], ["B", 0.1016, 0.0954, 0.8288], ["B", 0.2846, 0.7688, 0.7445], ["Al", 0.7905, 0.1352, 0.729], ["O", 0.319, 0.6741, 0.9704], ["Al", 0.6914, 0.9164, 0.6791], ["O", 0.3331, 0.6517, 0.5717], ["O", 0.8593, 0.4656, 0.6921], ["O", 0.4961, 0.9813, 0.9672], ["B", 0.9328, 0.0117, 0.7408], ["B", 0.6921, 0.7472, 0.6367], ["O", 0.5064, 0.9007, 0.6067], ["B", 0.9796, 0.4472, 0.6929], ["B", 0.2372, 0.1875, 0.8028], ["O", 0.9526, 0.8992, 0.7486], ["O", 0.8205, 0.6767, 0.5734], ["O", 0.3452, 0.1698, 0.9695], ["O", 0.3113, 0.1665, 0.6577], ["B", 0.8401, 0.4427, 0.9541], ["O", 0.903, 0.3155, 0.7349], ["O", 0.2459, 0.4436, 0.7106], ["O", 0.734, 0.7101, 0.6147], ["B", 0.284, 0.9411, 0.6941], ["B", 0.9422, 0.9301, 0.6562], ["O", 0.9052, 0.1526, 0.9219], ["O", 0.0518, 0.1491, 0.887], ["B", 0.3219, 0.1457, 0.9422], ["Al", 0.1195, 0.0806, 0.698], ["B", 0.7731, 0.1346, 0.6237], ["O", 0.9119, 0.6729, 0.7619], ["O", 0.3742, 0.5984, 0.6143], ["B", 0.1204, 0.9508, 0.957], ["O", 0.5026, 0.485, 0.9681], ["B", 0.8015, 0.562, 0.9178], ["B", 0.358, 0.6735, 0.945], ["O", 0.3434, 0.2508, 0.7851], ["O", 0.0991, 0.5501, 0.7055], ["B", 0.4194, 0.6556, 0.6386], ["O", 0.4171, 0.0384, 0.7065], ["O", 0.8216, 0.1945, 0.5715], ["O", 0.2462, 0.2108, 0.8304], ["O", 0.0353, 0.1124, 0.7243], ["B", 0.8706, 0.8039, 0.9074], ["O", 0.092, 0.0748, 0.8011], ["O", 0.28, 0.839, 0.6775], ["O", 0.6989, 0.8208, 0.7057], ["O", 0.1625, 0.3038, 0.9219], ["B", 0.447, 0.9859, 0.5982], ["B", 0.8595, 0.2008, 0.674], ["B", 0.1124, 0.1536, 0.5867], ["O", 0.359, 0.2083, 0.5713], ["B", 0.8334, 0.6934, 0.5997], ["B", 0.3863, 0.2816, 0.7594], ["O", 0.6948, 0.3713, 0.966], ["B", 0.8808, 0.3958, 0.7526], ["O", 0.7567, 0.0143, 0.6107], ["O", 0.6627, 0.0272, 0.9325], ["B", 0.2963, 0.6348, 0.5979], ["B", 0.1105, 0.6651, 0.5844], ["B", 0.4703, 0.0169, 0.7286], ["O", 0.6629, 0.5235, 0.9214], ["B", 0.2997, 0.3597, 0.7186], ["Al", 0.32, 0.1549, 0.6225], ["O", 0.8103, 0.8261, 0.93], ["O", 0.0199, 0.0257, 0.5728], ["O", 0.4888, 0.0293, 0.572], ["O", 0.4861, 0.2469, 0.7499], ["O", 0.7447, 0.5912, 0.6757], ["B", 0.536, 0.935, 0.9447], ["O", 0.3738, 0.0264, 0.6138], ["B", 0.0381, 0.1988, 0.9109]]}, "structure_after_r2scan": {"lattice_angstrom": [[9.228, 5.328, 0.0], [-9.228, 5.328, 0.0], [0.0, 0.0, 50.697]], "sites_fractional": [["Si", 0.0026, 0.5047, 0.5399], ["Si", 0.163, 0.8271, 0.5405], ["Si", 0.003, 0.003, 0.5405], ["Si", 0.162, 0.3233, 0.5418], ["Si", 0.3327, 0.6622, 0.5398], ["Si", 0.3375, 0.1718, 0.5395], ["Si", 0.499, 0.494, 0.5409], ["Si", 0.663, 0.8368, 0.542], ["Si", 0.4952, 0.0012, 0.5403], ["Si", 0.6711, 0.331, 0.5404], ["Si", 0.83, 0.6674, 0.5411], ["Si", 0.8308, 0.1693, 0.5396], ["C", 0.1688, 0.6662, 0.527], ["C", 0.328, 0.9984, 0.5287], ["C", 0.168, 0.1656, 0.5271], ["C", 0.3307, 0.4934, 0.5291], ["C", 0.4975, 0.8337, 0.5286], ["C", 0.5062, 0.3338, 0.5273], ["C", 0.6631, 0.668, 0.5296], ["C", 0.8328, 0.0009, 0.5292], ["C", 0.6636, 0.1639, 0.5271], ["C", 0.8335, 0.5019, 0.5286], ["C", 0.9978, 0.8324, 0.529], ["C", 0.0007, 0.3348, 0.5288], ["Si", 0.1672, 0.6666, 0.4905], ["Si", 0.3318, 0.9994, 0.4911], ["Si", 0.167, 0.1667, 0.4907], ["Si", 0.3323, 0.4978, 0.4914], ["Si", 0.4997, 0.8336, 0.4912], ["Si", 0.5016, 0.3335, 0.4907], ["Si", 0.6656, 0.667, 0.4916], ["Si", 0.8329, 0.9999, 0.4914], ["Si", 0.6657, 0.166, 0.4905], ["Si", 0.833, 0.5003, 0.4911], ["Si", 0.9997, 0.8332, 0.4913], ["Si", 0.0008, 0.3339, 0.4912], ["C", 0.1667, 0.5, 0.4786], ["C", 0.3333, 0.8333, 0.4786], ["C", 0.1667, 1.0, 0.4786], ["C", 0.3333, 0.3333, 0.4786], ["C", 0.5, 0.6667, 0.4786], ["C", 0.5, 0.1667, 0.4786], ["C", 0.6667, 0.5, 0.4786], ["C", 0.8333, 0.8333, 0.4786], ["C", 0.6667, 1.0, 0.4786], ["C", 0.8333, 0.3333, 0.4786], ["C", 0.0, 0.6667, 0.4786], ["C", 0.0, 0.1667, 0.4786], ["Si", 0.1667, 0.5, 0.4412], ["Si", 0.3333, 0.8333, 0.4412], ["Si", 0.1667, 1.0, 0.4412], ["Si", 0.3333, 0.3333, 0.4412], ["Si", 0.5, 0.6667, 0.4412], ["Si", 0.5, 0.1667, 0.4412], ["Si", 0.6667, 0.5, 0.4412], ["Si", 0.8333, 0.8333, 0.4412], ["Si", 0.6667, 1.0, 0.4412], ["Si", 0.8333, 0.3333, 0.4412], ["Si", 0.0, 0.6667, 0.4412], ["Si", 0.0, 0.1667, 0.4412], ["C", 0.1667, 0.6667, 0.4288], ["C", 0.3333, 0.0, 0.4288], ["C", 0.1667, 0.1667, 0.4288], ["C", 0.3333, 0.5, 0.4288], ["C", 0.5, 0.8333, 0.4288], ["C", 0.5, 0.3333, 0.4288], ["C", 0.6667, 0.6667, 0.4288], ["C", 0.8333, 0.0, 0.4288], ["C", 0.6667, 0.1667, 0.4288], ["C", 0.8333, 0.5, 0.4288], ["C", 0.0, 0.8333, 0.4288], ["C", 0.0, 0.3333, 0.4288], ["Si", 0.1667, 0.6667, 0.3915], ["Si", 0.3333, 0.0, 0.3915], ["Si", 0.1667, 0.1667, 0.3915], ["Si", 0.3333, 0.5, 0.3915], ["Si", 0.5, 0.8333, 0.3915], ["Si", 0.5, 0.3333, 0.3915], ["Si", 0.6667, 0.6667, 0.3915], ["Si", 0.8333, 0.0, 0.3915], ["Si", 0.6667, 0.1667, 0.3915], ["Si", 0.8333, 0.5, 0.3915], ["Si", 0.0, 0.8333, 0.3915], ["Si", 0.0, 0.3333, 0.3915], ["C", 1.0, 0.5, 0.3792], ["C", 0.1667, 0.8333, 0.3792], ["C", 0.0, 0.0, 0.3792], ["C", 0.1667, 0.3333, 0.3792], ["C", 0.3333, 0.6667, 0.3792], ["C", 0.3333, 0.1667, 0.3792], ["C", 0.5, 0.5, 0.3792], ["C", 0.6667, 0.8333, 0.3792], ["C", 0.5, 1.0, 0.3792], ["C", 0.6667, 0.3333, 0.3792], ["C", 0.8333, 0.6667, 0.3792], ["C", 0.8333, 0.1667, 0.3792], ["Si", 1.0, 0.5, 0.3419], ["Si", 0.1667, 0.8333, 0.3419], ["Si", 0.0, 0.0, 0.3419], ["Si", 0.1667, 0.3333, 0.3419], ["Si", 0.3333, 0.6667, 0.3419], ["Si", 0.3333, 0.1667, 0.3419], ["Si", 0.5, 0.5, 0.3419], ["Si", 0.6667, 0.8333, 0.3419], ["Si", 0.5, 1.0, 0.3419], ["Si", 0.6667, 0.3333, 0.3419], ["Si", 0.8333, 0.6667, 0.3419], ["Si", 0.8333, 0.1667, 0.3419], ["C", 0.1667, 0.6667, 0.3294], ["C", 0.3333, 0.0, 0.3294], ["C", 0.1667, 0.1667, 0.3294], ["C", 0.3333, 0.5, 0.3294], ["C", 0.5, 0.8333, 0.3294], ["C", 0.5, 0.3333, 0.3294], ["C", 0.6667, 0.6667, 0.3294], ["C", 0.8333, 0.0, 0.3294], ["C", 0.6667, 0.1667, 0.3294], ["C", 0.8333, 0.5, 0.3294], ["C", 0.0, 0.8333, 0.3294], ["C", 0.0, 0.3333, 0.3294], ["H", 0.1667, 0.6667, 0.3083], ["H", 0.3333, 0.0, 0.3083], ["H", 0.1667, 0.1667, 0.3083], ["H", 0.3333, 0.5, 0.3083], ["H", 0.5, 0.8333, 0.3083], ["H", 0.5, 0.3333, 0.3083], ["H", 0.6667, 0.6667, 0.3083], ["H", 0.8333, 0.0, 0.3083], ["H", 0.6667, 0.1667, 0.3083], ["H", 0.8333, 0.5, 0.3083], ["H", 0.0, 0.8333, 0.3083], ["H", 0.0, 0.3333, 0.3083], ["Si", 0.9941, 0.4966, 0.0006], ["Si", 0.1628, 0.8334, 0.0005], ["Si", 0.0053, 0.0003, 0.0006], ["Si", 0.17, 0.3396, 0.999], ["Si", 0.3321, 0.6673, 0.0013], ["Si", 0.3357, 0.1664, 0.001], ["Si", 0.4996, 0.4975, 0.9997], ["Si", 0.6696, 0.8294, 0.0004], ["Si", 0.499, 0.9962, 0.999], ["Si", 0.6701, 0.338, 0.0001], ["Si", 0.8311, 0.6721, 0.0006], ["Si", 0.8344, 0.1639, 0.9985], ["C", 0.1625, 0.6654, 0.012], ["C", 0.3339, 0.9978, 0.0123], ["C", 0.1693, 0.1709, 0.0119], ["C", 0.3351, 0.5014, 0.0124], ["C", 0.5033, 0.8336, 0.0121], ["C", 0.5022, 0.3326, 0.0125], ["C", 0.6638, 0.6637, 0.0133], ["C", 0.836, 0.9998, 0.0116], ["C", 0.6677, 0.1674, 0.0105], ["C", 0.8325, 0.5041, 0.0126], ["C", 0.9989, 0.8332, 0.0136], ["C", 0.9994, 0.3318, 0.0116], ["Si", 0.1652, 0.6663, 0.0496], ["Si", 0.3336, 0.9994, 0.0496], ["Si", 0.167, 0.1678, 0.0494], ["Si", 0.3338, 0.5, 0.0496], ["Si", 0.501, 0.8334, 0.0495], ["Si", 0.5009, 0.3334, 0.0497], ["Si", 0.6658, 0.6658, 0.05], ["Si", 0.8341, 0.0001, 0.0493], ["Si", 0.6667, 0.1668, 0.049], ["Si", 0.8329, 0.5011, 0.0498], ["Si", 0.9995, 0.833, 0.0502], ["Si", 1.0, 0.3326, 0.0493], ["C", 0.1667, 0.5, 0.062], ["C", 0.3333, 0.8333, 0.062], ["C", 0.1667, 1.0, 0.062], ["C", 0.3333, 0.3333, 0.062], ["C", 0.5, 0.6667, 0.062], ["C", 0.5, 0.1667, 0.062], ["C", 0.6667, 0.5, 0.062], ["C", 0.8333, 0.8333, 0.062], ["C", 0.6667, 1.0, 0.062], ["C", 0.8333, 0.3333, 0.062], ["C", 0.0, 0.6667, 0.062], ["C", 0.0, 0.1667, 0.062], ["Si", 0.1667, 0.5, 0.0993], ["Si", 0.3333, 0.8333, 0.0993], ["Si", 0.1667, 1.0, 0.0993], ["Si", 0.3333, 0.3333, 0.0993], ["Si", 0.5, 0.6667, 0.0993], ["Si", 0.5, 0.1667, 0.0993], ["Si", 0.6667, 0.5, 0.0993], ["Si", 0.8333, 0.8333, 0.0993], ["Si", 0.6667, 1.0, 0.0993], ["Si", 0.8333, 0.3333, 0.0993], ["Si", 0.0, 0.6667, 0.0993], ["Si", 0.0, 0.1667, 0.0993], ["C", 0.1667, 0.6667, 0.1118], ["C", 0.3333, 0.0, 0.1118], ["C", 0.1667, 0.1667, 0.1118], ["C", 0.3333, 0.5, 0.1118], ["C", 0.5, 0.8333, 0.1118], ["C", 0.5, 0.3333, 0.1118], ["C", 0.6667, 0.6667, 0.1118], ["C", 0.8333, 0.0, 0.1118], ["C", 0.6667, 0.1667, 0.1118], ["C", 0.8333, 0.5, 0.1118], ["C", 0.0, 0.8333, 0.1118], ["C", 0.0, 0.3333, 0.1118], ["Si", 0.1667, 0.6667, 0.149], ["Si", 0.3333, 0.0, 0.149], ["Si", 0.1667, 0.1667, 0.149], ["Si", 0.3333, 0.5, 0.149], ["Si", 0.5, 0.8333, 0.149], ["Si", 0.5, 0.3333, 0.149], ["Si", 0.6667, 0.6667, 0.149], ["Si", 0.8333, 0.0, 0.149], ["Si", 0.6667, 0.1667, 0.149], ["Si", 0.8333, 0.5, 0.149], ["Si", 0.0, 0.8333, 0.149], ["Si", 0.0, 0.3333, 0.149], ["C", 1.0, 0.5, 0.1613], ["C", 0.1667, 0.8333, 0.1613], ["C", 0.0, 0.0, 0.1613], ["C", 0.1667, 0.3333, 0.1613], ["C", 0.3333, 0.6667, 0.1613], ["C", 0.3333, 0.1667, 0.1613], ["C", 0.5, 0.5, 0.1613], ["C", 0.6667, 0.8333, 0.1613], ["C", 0.5, 1.0, 0.1613], ["C", 0.6667, 0.3333, 0.1613], ["C", 0.8333, 0.6667, 0.1613], ["C", 0.8333, 0.1667, 0.1613], ["Si", 1.0, 0.5, 0.1987], ["Si", 0.1667, 0.8333, 0.1987], ["Si", 0.0, 0.0, 0.1987], ["Si", 0.1667, 0.3333, 0.1987], ["Si", 0.3333, 0.6667, 0.1987], ["Si", 0.3333, 0.1667, 0.1987], ["Si", 0.5, 0.5, 0.1987], ["Si", 0.6667, 0.8333, 0.1987], ["Si", 0.5, 1.0, 0.1987], ["Si", 0.6667, 0.3333, 0.1987], ["Si", 0.8333, 0.6667, 0.1987], ["Si", 0.8333, 0.1667, 0.1987], ["C", 0.1667, 0.6667, 0.2111], ["C", 0.3333, 0.0, 0.2111], ["C", 0.1667, 0.1667, 0.2111], ["C", 0.3333, 0.5, 0.2111], ["C", 0.5, 0.8333, 0.2111], ["C", 0.5, 0.3333, 0.2111], ["C", 0.6667, 0.6667, 0.2111], ["C", 0.8333, 0.0, 0.2111], ["C", 0.6667, 0.1667, 0.2111], ["C", 0.8333, 0.5, 0.2111], ["C", 0.0, 0.8333, 0.2111], ["C", 0.0, 0.3333, 0.2111], ["H", 0.1667, 0.6667, 0.2322], ["H", 0.3333, 0.0, 0.2322], ["H", 0.1667, 0.1667, 0.2322], ["H", 0.3333, 0.5, 0.2322], ["H", 0.5, 0.8333, 0.2322], ["H", 0.5, 0.3333, 0.2322], ["H", 0.6667, 0.6667, 0.2322], ["H", 0.8333, 0.0, 0.2322], ["H", 0.6667, 0.1667, 0.2322], ["H", 0.8333, 0.5, 0.2322], ["H", 0.0, 0.8333, 0.2322], ["H", 0.0, 0.3333, 0.2322], ["O", 0.1951, 0.0232, 0.9349], ["O", 0.1574, 0.1374, 0.6103], ["O", 0.9587, 0.4754, 0.9687], ["O", 0.8365, 0.1573, 0.9663], ["B", 0.6855, 0.6541, 0.7182], ["B", 0.2106, 0.4048, 0.9413], ["B", 0.9893, 0.0176, 0.8745], ["B", 0.6386, 0.9161, 0.5961], ["O", 0.3354, 0.3022, 0.7457], ["O", 0.7549, 0.6375, 0.7392], ["O", 0.7413, 0.2225, 0.6121], ["B", 0.3758, 0.2347, 0.6761], ["B", 0.8631, 0.5232, 0.6739], ["O", 0.9847, 0.2903, 0.6823], ["O", 0.3123, 0.6152, 0.7352], ["O", 0.0175, 0.5313, 0.572], ["B", 0.9679, 0.6934, 0.638], ["B", 0.6115, 0.4673, 0.6866], ["O", 0.4334, 0.8622, 0.7446], ["O", 0.8547, 0.4725, 0.9284], ["O", 0.1495, 0.8501, 0.9684], ["O", 0.7556, 0.3271, 0.76], ["O", 0.9648, 0.5933, 0.6549], ["O", 0.8231, 0.6926, 0.968], ["O", 0.4508, 0.8023, 0.933], ["B", 0.6303, 0.2216, 0.7497], ["O", 0.6545, 0.8507, 0.5743], ["O", 0.4238, 0.2456, 0.927], ["O", 0.0171, 0.4761, 0.7635], ["O", 0.1886, 0.6535, 0.6057], ["Al", 0.5496, 0.3976, 0.9442], ["O", 0.0062, 0.0207, 0.8474], ["O", 0.5529, 0.661, 0.6473], ["O", 0.9999, 0.8277, 0.6464], ["O", 0.8075, 0.9754, 0.75], ["O", 0.5748, 0.5229, 0.7073], ["B", 0.8836, 0.7214, 0.7524], ["O", 0.1469, 0.2838, 0.5738], ["O", 0.498, 0.4676, 0.5728], ["B", 0.7497, 0.2456, 0.5851], ["O", 0.1529, 0.7937, 0.5726], ["O", 0.5175, 0.3391, 0.6752], ["B", 0.4403, 0.3359, 0.5858], ["O", 0.2984, 0.544, 0.9323], ["O", 0.2934, 0.2143, 0.7004], ["O", 0.7842, 0.84, 0.6538], ["O", 0.624, 0.0999, 0.7362], ["B", 0.8011, 0.1114, 0.9404], ["O", 0.6892, 0.821, 0.9681], ["O", 0.908, 0.8867, 0.886], ["O", 0.8955, 0.6849, 0.9062], ["O", 0.3322, 0.6544, 0.6563], ["O", 0.6926, 0.3215, 0.573], ["B", 0.2218, 0.506, 0.7189], ["O", 0.935, 0.6588, 0.6118], ["O", 0.1776, 0.3593, 0.9671], ["O", 0.1574, 0.9095, 0.7016], ["B", 0.0477, 0.6165, 0.7618], ["O", 0.5206, 0.8533, 0.68], ["O", 0.0009, 0.0157, 0.6722], ["O", 0.7852, 0.0597, 0.6938], ["O", 0.81, 0.1406, 0.6501], ["O", 0.027, 0.9905, 0.9685], ["B", 0.3805, 0.7703, 0.6733], ["O", 0.1886, 0.7258, 0.757], ["B", 0.7746, 0.7763, 0.9549], ["O", 0.4518, 0.3216, 0.6116], ["B", 0.1116, 0.0859, 0.8297], ["B", 0.3056, 0.7299, 0.7456], ["Al", 0.8012, 0.0974, 0.729], ["O", 0.3177, 0.674, 0.9701], ["Al", 0.6873, 0.8698, 0.6822], ["O", 0.3363, 0.6526, 0.5716], ["O", 0.8751, 0.4314, 0.6909], ["O", 0.494, 0.9811, 0.967], ["B", 0.9276, 0.969, 0.7435], ["B", 0.6884, 0.7232, 0.6369], ["O", 0.5084, 0.8952, 0.6066], ["B", 0.9929, 0.4103, 0.6935], ["B", 0.2509, 0.1597, 0.8044], ["O", 0.9562, 0.8664, 0.7538], ["O", 0.8224, 0.6721, 0.5731], ["O", 0.3464, 0.1686, 0.9693], ["O", 0.3055, 0.1431, 0.657], ["B", 0.8388, 0.4398, 0.9542], ["O", 0.9154, 0.2756, 0.736], ["O", 0.2508, 0.3993, 0.7123], ["O", 0.7307, 0.6909, 0.6146], ["B", 0.2765, 0.9007, 0.698], ["B", 0.9392, 0.9, 0.6569], ["O", 0.9026, 0.1514, 0.9214], ["O", 0.0539, 0.1441, 0.8879], ["B", 0.3212, 0.1451, 0.9421], ["Al", 0.1136, 0.0431, 0.6992], ["B", 0.7707, 0.1242, 0.6241], ["O", 0.9392, 0.6453, 0.7645], ["O", 0.3775, 0.5941, 0.6137], ["B", 0.1201, 0.95, 0.9571], ["O", 0.5015, 0.4843, 0.968], ["B", 0.8, 0.5572, 0.918], ["B", 0.3569, 0.6739, 0.9448], ["O", 0.3582, 0.2063, 0.7865], ["O", 0.1105, 0.5124, 0.7069], ["B", 0.4169, 0.6339, 0.6388], ["O", 0.4073, 0.0026, 0.7104], ["O", 0.8199, 0.1875, 0.5715], ["O", 0.2636, 0.1529, 0.8319], ["O", 0.0237, 0.0666, 0.7255], ["B", 0.8716, 0.7996, 0.9074], ["O", 0.1005, 0.0975, 0.802], ["O", 0.274, 0.7941, 0.6829], ["O", 0.7194, 0.7804, 0.7069], ["O", 0.1599, 0.3042, 0.922], ["B", 0.4483, 0.9794, 0.5978], ["B", 0.8635, 0.167, 0.6746], ["B", 0.112, 0.1498, 0.5864], ["O", 0.3583, 0.2048, 0.5712], ["B", 0.8302, 0.676, 0.5994], ["B", 0.398, 0.243, 0.761], ["O", 0.6935, 0.3696, 0.9659], ["B", 0.8959, 0.3586, 0.7534], ["O", 0.7575, 0.0042, 0.6114], ["O", 0.6613, 0.0279, 0.9324], ["B", 0.2997, 0.6338, 0.5977], ["B", 0.1115, 0.661, 0.5842], ["B", 0.479, 0.9813, 0.7298], ["O", 0.6616, 0.519, 0.9213], ["B", 0.302, 0.3143, 0.7205], ["Al", 0.3185, 0.1456, 0.6216], ["O", 0.8121, 0.8246, 0.9297], ["O", 0.021, 0.0225, 0.5724], ["O", 0.4915, 0.0233, 0.5718], ["O", 0.5039, 0.2206, 0.7509], ["O", 0.7483, 0.5467, 0.6757], ["B", 0.5347, 0.9354, 0.9447], ["O", 0.3718, 0.018, 0.6129], ["B", 0.0368, 0.1969, 0.9113]]}, "definitions": "The barrier for holes is the channel's valence edge less the insulator's, and that for electrons is the insulator's conduction edge less the channel's. By our own rule, the glass's valence edge passes over one filled level for every 20 anions, which in oxides usually puts it 0.2 to 0.7 eV under the highest, and with nitrogen can put it further. Its conduction edge passes over up to as many empty levels that are spread over fewer than ten atoms.", "run_times": ["r²SCAN and HSE06 on the channel's crystal (8 atoms): 8 s on 16 vCPUs (Intel Xeon).", "melt, quench and vibrations of the glass with PET-MAD, 6 runs (130 atoms): 1,109 to 1,446 s each on 4 vCPUs (Intel Xeon).", "r²SCAN relaxation of the glass in the DFT code, 6 runs (130 atoms): 233 to 2,054 s each on 16 vCPUs (AMD EPYC, Intel Xeon).", "levels of the glass in the DFT code, once with HSE06 and twice with dielectric-dependent PBE0, 6 runs (130 atoms): 219 to 491 s each on 16 vCPUs (AMD EPYC, Intel Xeon).", "melt and quench of the insulator on the channel with PET-MAD, 10 runs (305 atoms): 777 to 4,238 s each on 16 vCPUs (AMD EPYC, Intel Xeon).", "r²SCAN relaxation of the stack in the DFT code, 10 runs (401 atoms): 244 to 392 s each on 16 vCPUs (AMD EPYC, Intel Xeon)."]}